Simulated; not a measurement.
{"formula": "BaMnO3", "space_group": "R-3m", "property": "vacancy", "of": {"defect": "Mn vacancy", "site": ["Mn", "6c", 0, 0, 0.3614], "charge": 0}, "method": {"name": "r²SCAN+U (U = 1.7 eV on Mn) supercell, relaxed in a fixed cell", "program": "dft", "known_error": ""}, "notes": ["It is in an antiferromagnetic supercell of 150 atoms that repeats every 9.9 Å.", "With a U, the energy of elemental Mn has a shift that is fitted to measured formation enthalpies.", "In the compound the chemical potential of Mn is at most its element's, and wherever it is lower, the vacancy costs less by as much.", "Only the neutral defect was calculated, though in a crystal with a gap a charged one may cost less.", "An element's sites are numbered in the order in which the structure lists them.", "The remaining notes are on the crystal's structure and ground state.", "A crystal with this formula and space group has been made, but this one began from another, predicted structure, and needn't have the same arrangement of atoms.", "In our tests on oxides, the gap in r²SCAN with a U missed measured ones by 0.5 eV on average, and was about as often too wide as too narrow.", "r²SCAN+U can choose the wrong magnetic order, or give one to a crystal that really has none."], "structure": {"cell": {"a": 5.689, "c": 35.466}, "sites": [["Ba", "3a", 0, 0, 0], ["Ba", "6c", 0, 0, 0.1337], ["Ba", "6c", 0, 0, 0.2654], ["Mn", "3b", 0, 0, 0.5], ["Mn", "6c", 0, 0, 0.3614], ["Mn", "6c", 0, 0, 0.4312], ["O", "9e", 0.5, 0, 0], ["O", "18h", 0.1464, 0.8536, 0.6028], ["O", "18h", 0.1489, 0.8511, 0.466]], "relaxed_in": "r²SCAN+U (U = 1.7 eV on Mn)", "starting_structure": "a calculated one from the Materials Project"}, "values": {"formation_energy_with_its_atom_put_in_its_element_eV": 8.52, "element_as": "Mn's fitted energy", "change_of_net_moment_muB": 1.0}, "ground_state": {"method": "r²SCAN+U", "program": "dft", "energy_above_hull_meV_per_atom": 0, "magnetic_order": "antiferromagnetic"}, "notes_on_the_results": {"notes": ["Of the sites that DFT relaxed, the cheapest is Mn2.", "Relaxing moves the nearest atoms: 6 O by between 0.64 Å inwards and 0.47 Å outwards. The distances that shorten by 0.4 Å or more, to under 3.6 Å, are 1 O–O from 2.75 to 1.32 Å, 1 Mn–O from 3.84 to 2.87 Å and 1 O–O from 3.83 to 3.33 Å.", "The crystal's gap in r²SCAN+U is 2.36 eV, and the vacancy leaves 2.0 empty states in it, about 0.9 eV above the valence band, and 1.0 empty states in it, about 1.9 eV above the valence band. Its filled levels lie up to about 0.2 eV above the valence band.", "If Mn's charge in the crystal is +4, as was assumed, its vacancy leaves four holes. A U can hold them on single atoms, so relaxations were started with them on chosen atoms, and with none chosen. In the lowest, they go partly to 1 Mn at 2.5 Å from the empty site. The moment within that atom's sphere is 1.9 μB, against 2.5 in the crystal. Every start ended in that state. No start put a lone hole on a single anion. Other placements may be lower.", "A learned potential (PET-OMat) gave DFT its first guesses. It also pushed the atoms around this vacancy to look for other minima, and the lowest that it reached in that way led DFT to the form that counts. Such a search can miss a still lower one. Four further starting structures for DFT, on one of the sites, had a new bond between two of the vacancy's anions, or one anion moved into the empty site. Those gave no clearly lower form. Also relaxed: Mn2 from a starting structure with an anion in the empty site, 0.04 eV higher (its largest move is O's 0.90 Å and its shortest new contact is O–O at 1.32 Å); Mn1 from a pushed guess, 0.14 eV higher (its largest move is O's 0.69 Å and its shortest new contact is O–O at 1.47 Å); Mn3 from a pushed guess, 0.30 eV higher (its largest move is O's 0.78 Å and its shortest new contact is O–O at 1.45 Å); Mn2 from a starting structure with bonded anions, 0.47 eV higher; Mn2 from its first guess, 0.48 eV higher; Mn1 from its first guess, 0.51 eV higher; Mn2 from a starting structure with an anion in the empty site, 0.57 eV higher; Mn3 from its first guess, 0.67 eV higher."]}, "run_times": {"this_property": ["Choice of a supercell: 2 s on 16 vCPUs (AMD EPYC).", "The learned potential PET-OMat, relaxations of a supercell with a vacancy (149 atoms, 3 defect positions): 3.4 min on 16 vCPUs (AMD EPYC).", "r²SCAN+U relaxation in a fixed cell, 31 runs (4 k-points, spin-polarised): from 3.4 min (149 atoms, 10 steps) to 22 min (149 atoms, 15 steps) on 16 vCPUs (Intel Xeon), summing to 5.7 h.", "r²SCAN+U single point (50 atoms, 12 k-points, spin-polarised): 46 s on 4 vCPUs (Intel Xeon).", "r²SCAN+U single point, 4 runs (spin-polarised): from 60 s (50 atoms, 27 k-points) to 11 min (149 atoms, 9 k-points) on 16 vCPUs (Intel Xeon), summing to 24 min.", "Together these used 98 vCPU-hours.", "Its runs, timed or not, include those on the perfect crystal, but not any shared ones behind its element's energy."]}}